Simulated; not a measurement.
{"formula": "AgZn2GaSe4", "space_group": "I-42m", "property": "vacancy", "of": {"defect": "Zn vacancy", "charge": 0}, "method": {"name": "r²SCAN supercell, relaxed in a fixed cell", "program": "dft", "known_error": "In 25 pure metals the vacancy's energy was 0.3 eV from the measured one on average and up to 1.1 eV off, and five vacancies other than O's in compounds with a gap were 0.2 to 1.1 eV too low; no alloy or metallic compound was checked, and of magnetic compounds only two oxides, whose O vacancies were 0.3 and 0.9 eV too high."}, "notes": ["It is in a supercell of 64 atoms that repeats every 11.6 Å.", "In the compound the chemical potential of Zn is at most its element's, and wherever it is lower, the vacancy costs less by as much.", "This functional tends to spread holes that may really be localised, with a distortion and a deep level, and no starting structure was made to localise a single one.", "Only the neutral defect was calculated, though in a crystal with a gap a charged one may cost less.", "The remaining notes are on the crystal's structure and ground state.", "r²SCAN puts Cu's and Ag's filled d levels too high, so such a compound's gap is typically 0.6 to 1.1 eV too narrow, and can close."], "caution": "The crystal's structure or ground state is in some doubt; see the notes after the results.", "structure": {"cell": {"a": 5.823, "c": 11.212}, "sites": [["Ag", "2a", 0, 0, 0], ["Zn", "4d", 0, 0.5, 0.25], ["Ga", "2b", 0, 0, 0.5], ["Se", "8i", 0.2346, 0.2346, 0.3707]], "relaxed_in": "r²SCAN", "starting_structure": "a calculated one from the Materials Project"}, "values": {"formation_energy_with_its_atom_put_in_its_element_eV": 3.13, "the_same_with_no_atom_moved_eV": 3.44, "element_as": "hcp Zn (space group P6_3/mmc)", "change_of_net_moment_muB": 0.0}, "ground_state": {"method": "r²SCAN", "program": "dft", "energy_above_hull_meV_per_atom": 9, "magnetic_order": "none"}, "notes_on_the_results": {"notes": ["Relaxing moves the nearest atoms: 4 Se by 0.13 Å inwards.", "The crystal's gap in r²SCAN is 1.27 eV, and the vacancy leaves 2.0 holes in the valence band or near it. Electrons or holes crowd the band of so small a cell, and an estimate of that, 0.06 eV, has been taken off the energy.", "A learned potential (PET-OMat) gave DFT its first guess, and found no other low minimum by pushing the atoms around this vacancy. Two further starting structures for DFT had a new bond between two of the vacancy's anions. Those gave no clearly lower form. Also relaxed: the same site from a starting structure with bonded anions, 0.61 eV higher (its largest move is Se's 0.85 Å and its shortest new contact is Se–Se at 2.43 Å); the same site from a starting structure with bonded anions, 0.67 eV higher (its largest move is Se's 1.11 Å and its shortest new contact is Se–Se at 2.47 Å). A hybrid might put the form with bonded anions lowest, since a functional without exact exchange favours holes that are spread out. HSE with 34.5% exact exchange and spin–orbit coupling puts the Te–Te pair of CdTe's Cd vacancy 0.52 eV under the tetrahedral form (Kavanagh et al., arXiv:2103.00984).", "The remaining notes are on the crystal's structure and ground state.", "Learned potentials relaxed some other structures of this formula and put them higher, and DFT didn't calculate them, so one may still be lower."]}, "run_times": {"this_property": ["The learned potential PET-OMat, relaxations of a supercell with a vacancy (63 atoms, 1 defect position): 40 s on 16 vCPUs (AMD EPYC).", "r²SCAN relaxation in a fixed cell, 4 runs (9 k-points): from 38 s (64 atoms, 4 steps) to 1.7 min (63 atoms, 8 steps) on 16 vCPUs (AMD EPYC), summing to 4.3 min.", "r²SCAN single point, 8 runs (63 atoms): from 23 s (9 k-points) to 96 s (9 k-points, spin-polarised) on 16 vCPUs (AMD EPYC), summing to 8.4 min.", "r²SCAN single point, 2 runs (8 atoms): 7 s (72 k-points) and 21 s (128 k-points) on 4 vCPUs (Intel Xeon).", "Together these used 3.6 vCPU-hours.", "Its runs, timed or not, include those on the perfect crystal, but not any shared ones behind its element's energy."]}}